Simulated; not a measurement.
{"subject": "A step of wet etching: the Si–N bond of Si(OH)F₂–NHSiH₃, attacked in water by HF₂⁻ with NH₄⁺, with 3 further water molecules", "context": "The cluster is a free molecule that stands for one site of silicon nitride, with no lattice to hold it. The etchant is met in buffered HF. Clusters and etchants are crossed systematically, so this needn't be a workable etch, and one step's rate isn't a film's etch rate.", "cluster_smiles": "O[Si:1](F)(F)[NH:2][SiH3]", "etchant_smiles": "[F-:3].F.[NH4+]", "numbered_atoms": "1 is the centre, 2 leaves it, and 3 or an atom like it attacks. Protons on N, O, S and halogens are free to move, so the names are of the starting forms.", "total_charge": 0, "method": {"search": "A learned potential (OrbMol-v2), with a correction for the solvent that we fitted to DFT, searched at random for the complexes, intermediates and saddles, with protons passing directly or by way of the other molecules. It kept only paths on which the named etchant breaks the named bond, though a water may bind the centre too, and which leave the cluster's other bonds whole. So an attack by another of the molecules, on another bond or on a capping group may be faster. Most of that search ran on a quicker network that we taught to copy the potential, which then refined the lowest. All structures are closed shells, so no path by way of radicals, or of the solid's own electrons and holes, was searched.", "structures_and_vibrations": "B3LYP-D4 in PySCF, in a C-PCM continuum of water with SMD's radii (but at least 2 Å for metals), then converged the lowest candidates, followed each saddle downhill to both its ends by relaxations in short steps, and gave the vibrations, by differences of its forces. Its basis is def2-SVP on H to F, and def2-TZVP on heavier atoms without the main groups' f functions, with diffuse functions on N, chalcogens and halogens. Every structure, vibration and energy here is from DFT or beyond. ", "energies": "Final energies are single points by PySCF, in the def2-TZVPD basis with density fitting, in SMD's continuum of water at 25 °C, with SMD18's radii for Br and I and at least 2 Å for each metal. Elements past Kr have def2's scalar-relativistic core potentials, and there is no other relativity, no spin–orbit coupling and no counterpoise correction. The second continuum is C-PCM, with 1.2 times the van der Waals radii (1.32 Å for H, and at least 2.4 Å for metals) and no surface tensions. The values in a vacuum are on the same structures. There most ions with two or more negative charges don't bind their last electrons, which only the basis holds in. CCSD(T) is a composite estimate of its basis limit in a vacuum, with ωB97M-V's solvation energy added: Hartree–Fock in quadruple zeta, MP2's correlation extrapolated from triple and quadruple zeta (both by PySCF), and Psi4's DLPNO-CCSD(T) less its local MP2 in triple zeta, with its normal cut-offs, but for a tight one on pairs and looser ones on triples. The bases are jun-cc-pV(n+d)Z for H, B to F and Al to Cl, cc-pwCVnZ for the d block, and aug-cc-pwCVnZ less its highest diffuse shell for the heavier p block, with core potentials from Cu on. The d block's outer cores and the heavier p block's d shells are correlated, and other cores are frozen. On 14 small reactions of ours, the local approximation was 0.014 eV (0.6% of their mean size) from canonical CCSD(T) on average, and at most 0.04 eV (3%), and bound every complex a little too weakly.", "charges_and_bond_orders": "Charges, Wiberg's bond orders (both in intrinsic atomic orbitals) and frontier levels are ωB97M-V's in SMD. Atoms are numbered by their lines in that point's own structure, and angles are in degrees.", "free_energies": "A free energy adds to each method's energy the zero-point and thermal terms of a rigid rotor and harmonic oscillator, with Grimme's free-rotor entropy for soft modes, at 1 mol/L. Each state is the lowest arrangement that was found for it, with no symmetry number or entropy of conformers, so values are for one bond. Changes of conformer and of hydrogen bonds, the moves of protons away from an intermediate's centre or within the reactants' and products' complexes, and a metal's uptake of water are all taken to be fast.", "barriers_and_rates": "The barrier is the largest rise in free energy along the path, from the separate reactants, their complex, or any intermediate that is reached before that rise's top. B3LYP-D4, with estimated thermal terms, judges which minima off the path are so reached. But where such a minimum seemed deep enough to raise the barrier, and its way in lay within about 30 kJ/mol of that top, ωB97M-V at 25 °C settles it for all methods. Every method's barrier is along the path that is lowest by ωB97M-V, which needn't be its own lowest. Rates are Eyring's, with no tunnelling or recrossing. The continuum is that of pure water at 25 °C at every temperature, which is a rough stand-in for a hot or concentrated bath, and its own entropy is counted in the energy. Bringing molecules together costs a gas's entropy here, so a barrier from the separate reactants probably grows too fast with temperature, by roughly 15 kJ/mol in 100 K, and these rates give no reliable activation energy."}, "known_errors": "These calculations missed their check against measurements, in every method. On 31 measured rates of molecules in water, ωB97M-V's barriers are 13 kJ/mol (17%) off on average, which is over a hundredfold in rate. It orders 49 of 53 clearly different pairs of molecules' rates rightly, but its differences are about as far off as the measured ones are large. Against 19 etch rates of Si, Ge and their compounds, each taken as one site's barrier, it's 27 kJ/mol (30%) off, and orders only 16 of 21 clear pairs rightly, so it doesn't predict selectivities. Its 22 activation energies are 30 kJ/mol (51%) too low on average. No molecule tested an oxidation, fluoride's attack on Si, or any bond of Si or Ge but Si–O, and nothing tested HfO₂, ZrO₂, a low-k film or any III–V compound but AlN. For Si–N bonds, ωB97M-V's barriers are 38 kJ/mol (40%) too low on average against six etch rates of silicon nitride, and they wrongly make it faster than silica in dilute HF. In our own tests, three new searches in place of the one, with an earlier and less thorough way of following them up, moved 102 barriers by 4 kJ/mol (6%) on average, 13 of them by over 10, and by at most 26. Converging and vibrating the structures again in a triple-zeta basis on every atom moved 21 smaller cases' barriers by 1.2 kJ/mol (1.4%) on average, and by at most 4. The forces leave out the grid's response. Adding it, on a finer grid, moved 34 structures' free energies by 0.3 kJ/mol on average (0.4% of a typical barrier), and by at most 3.", "separate_reactants": {"about": "The zero of every level is the cluster alone at 1 mol/L, and the etchant together with its waters at 1 mol/L, each in the continuum. That leaves out the coming together of HF₂⁻ and NH₄⁺ from a dilute bath, whose free energy is +11 kJ/mol by ωB97M-V at 1 mol/L, from three waters round each.", "cluster": {"centre": "Si2", "centre's_charge": 2.03, "centre's_neighbours": [{"atoms": "Si2–N5", "group": "NH(Si), which leaves", "length_ang": 1.676, "bond_order": 0.83, "charge": -1.22, "hydrogen_bonds_accepted": 0}, {"atoms": "Si2–O1", "group": "OH", "length_ang": 1.615, "bond_order": 0.79, "charge": -0.91, "hydrogen_bonds_accepted": 0, "angle_from_the_leaving_atom": 109}, {"atoms": "Si2–F3", "group": "F", "length_ang": 1.608, "bond_order": 0.63, "charge": -0.58, "hydrogen_bonds_accepted": 0, "angle_from_the_leaving_atom": 114}, {"atoms": "Si2–F4", "group": "F", "length_ang": 1.605, "bond_order": 0.64, "charge": -0.58, "hydrogen_bonds_accepted": 0, "angle_from_the_leaving_atom": 110}], "highest_filled_eV": -10.361, "lowest_empty_eV": 0.695, "imaginary_modes_counted_as_real_per_cm": ["20i"]}, "etchant_with_its_waters": {"molecules": "HF₂⁻ + NH₄⁺ + 3 H₂O", "highest_filled_eV": -11.541}}, "mechanism": "associative: the centre takes a new group, and the bond breaks afterwards", "lowest_path_found": [{"point": "the reactants' complex", "molecules": "Si₂H₅NOF₂ + HF₂⁻ + NH₄⁺ + 3 H₂O", "free_energy_at_25_C_kJ_per_mol": {"ωB97M-V": 13.8, "PBE0-D3(BJ)": 7.4, "r²SCAN-D4": 6.3, "LC-ωPBE-D3(BJ)": 13.6, "ωB97M-V in C-PCM": 15.2}, "energy_without_thermal_terms_by_ωB97M-V_kJ_per_mol": -43.3, "centre": "Si2", "centre's_charge": 2.0, "centre's_neighbours": [{"atoms": "Si2–N5", "group": "NH(Si), which leaves", "length_ang": 1.679, "bond_order": 0.83, "charge": -1.23, "hydrogen_bonds_accepted": 0}, {"atoms": "Si2–O1", "group": "OH", "length_ang": 1.609, "bond_order": 0.81, "charge": -0.92, "hydrogen_bonds_accepted": 1, "angle_from_the_leaving_atom": 115}, {"atoms": "Si2–F3", "group": "F", "length_ang": 1.61, "bond_order": 0.62, "charge": -0.58, "hydrogen_bonds_accepted": 0, "angle_from_the_leaving_atom": 114}, {"atoms": "Si2–F4", "group": "F", "length_ang": 1.608, "bond_order": 0.63, "charge": -0.58, "hydrogen_bonds_accepted": 0, "angle_from_the_leaving_atom": 108}]}, {"point": "saddle 1", "what": "Between the two ends of its descents, Si2–F7 forms.", "unstable_mode_per_cm": "165i", "that_mode_mostly_changes": ["Si2–F7"], "free_energy_at_25_C_kJ_per_mol": {"ωB97M-V": 26.8, "PBE0-D3(BJ)": 33.7, "r²SCAN-D4": 26.6, "LC-ωPBE-D3(BJ)": 33.9, "ωB97M-V in C-PCM": 30.6}, "energy_without_thermal_terms_by_ωB97M-V_kJ_per_mol": -41.3, "centre": "Si2", "centre's_charge": 1.97, "centre's_neighbours": [{"atoms": "Si2–N5", "group": "NH(Si), which leaves", "length_ang": 1.696, "bond_order": 0.81, "charge": -1.2, "hydrogen_bonds_accepted": 0}, {"atoms": "Si2–O1", "group": "OH", "length_ang": 1.629, "bond_order": 0.76, "charge": -0.91, "hydrogen_bonds_accepted": 1, "angle_from_the_leaving_atom": 123}, {"atoms": "Si2–F3", "group": "F", "length_ang": 1.616, "bond_order": 0.62, "charge": -0.58, "hydrogen_bonds_accepted": 0, "angle_from_the_leaving_atom": 118}, {"atoms": "Si2–F4", "group": "F", "length_ang": 1.642, "bond_order": 0.57, "charge": -0.62, "hydrogen_bonds_accepted": 0, "angle_from_the_leaving_atom": 99}, {"atoms": "Si2–F7", "group": "F", "length_ang": 2.28, "bond_order": 0.17, "charge": -0.6, "hydrogen_bonds_accepted": 2, "angle_from_the_leaving_atom": 79}]}, {"point": "intermediate 1", "what": "an adduct", "molecules": "Si₂H₅NOF₃⁻ + HF + NH₄⁺ + 3 H₂O", "free_energy_at_25_C_kJ_per_mol": {"ωB97M-V": 3.1, "PBE0-D3(BJ)": 4.7, "r²SCAN-D4": -2.1, "LC-ωPBE-D3(BJ)": 6.6, "ωB97M-V in C-PCM": 6.3}, "energy_without_thermal_terms_by_ωB97M-V_kJ_per_mol": -72.8, "centre": "Si2", "centre's_charge": 1.95, "centre's_neighbours": [{"atoms": "Si2–N5", "group": "NH(Si), which leaves", "length_ang": 1.747, "bond_order": 0.72, "charge": -1.18, "hydrogen_bonds_accepted": 1}, {"atoms": "Si2–O1", "group": "OH", "length_ang": 1.672, "bond_order": 0.7, "charge": -0.89, "hydrogen_bonds_accepted": 1, "angle_from_the_leaving_atom": 125}, {"atoms": "Si2–F3", "group": "F", "length_ang": 1.745, "bond_order": 0.45, "charge": -0.64, "hydrogen_bonds_accepted": 1, "angle_from_the_leaving_atom": 89}, {"atoms": "Si2–F4", "group": "F", "length_ang": 1.7, "bond_order": 0.5, "charge": -0.66, "hydrogen_bonds_accepted": 0, "angle_from_the_leaving_atom": 92}, {"atoms": "Si2–F7", "group": "F", "length_ang": 1.644, "bond_order": 0.59, "charge": -0.6, "hydrogen_bonds_accepted": 0, "angle_from_the_leaving_atom": 119}]}, {"point": "saddle 2", "what": "Between the two ends of its descents, H13 moves from F7 to O12 and H28 moves from O12 to N5.", "unstable_mode_per_cm": "910i", "that_mode_mostly_changes": ["N5–H28", "O12–H28"], "free_energy_at_25_C_kJ_per_mol": {"ωB97M-V": 20.8, "PBE0-D3(BJ)": 14.3, "r²SCAN-D4": 3.8, "LC-ωPBE-D3(BJ)": 16.1, "ωB97M-V in C-PCM": 26.4}, "energy_without_thermal_terms_by_ωB97M-V_kJ_per_mol": -46.7, "centre": "Si2", "centre's_charge": 1.97, "centre's_neighbours": [{"atoms": "Si2–N5", "group": "NH(Si), which leaves", "length_ang": 1.795, "bond_order": 0.61, "charge": -1.09, "hydrogen_bonds_accepted": 1}, {"atoms": "Si2–O1", "group": "OH", "length_ang": 1.657, "bond_order": 0.73, "charge": -0.9, "hydrogen_bonds_accepted": 1, "angle_from_the_leaving_atom": 121}, {"atoms": "Si2–F3", "group": "F", "length_ang": 1.64, "bond_order": 0.6, "charge": -0.6, "hydrogen_bonds_accepted": 0, "angle_from_the_leaving_atom": 119}, {"atoms": "Si2–F4", "group": "F", "length_ang": 1.714, "bond_order": 0.48, "charge": -0.64, "hydrogen_bonds_accepted": 0, "angle_from_the_leaving_atom": 88}, {"atoms": "Si2–F8", "group": "F", "length_ang": 1.699, "bond_order": 0.51, "charge": -0.65, "hydrogen_bonds_accepted": 0, "angle_from_the_leaving_atom": 90}], "other_changing_bonds": [{"atoms": "N5–H28", "length_ang": 1.342, "bond_order": 0.38}, {"atoms": "F7–H13", "length_ang": 1.371, "bond_order": 0.23}, {"atoms": "O12–H13", "length_ang": 1.056, "bond_order": 0.6}, {"atoms": "O12–H28", "length_ang": 1.183, "bond_order": 0.45}]}, {"point": "intermediate 2", "what": "an adduct", "molecules": "Si₂H₆NOF₃ + F⁻ + NH₄⁺ + 3 H₂O", "free_energy_at_25_C_kJ_per_mol": {"ωB97M-V": -7.6, "PBE0-D3(BJ)": -4.7, "r²SCAN-D4": -13.9, "LC-ωPBE-D3(BJ)": -5.6, "ωB97M-V in C-PCM": -3.7}, "energy_without_thermal_terms_by_ωB97M-V_kJ_per_mol": -87.1, "centre": "Si2", "centre's_charge": 2.0, "centre's_neighbours": [{"atoms": "Si2–N5", "group": "NH₂(Si), which leaves", "length_ang": 1.955, "bond_order": 0.44, "charge": -0.95, "hydrogen_bonds_accepted": 0}, {"atoms": "Si2–O1", "group": "OH", "length_ang": 1.635, "bond_order": 0.76, "charge": -0.93, "hydrogen_bonds_accepted": 0, "angle_from_the_leaving_atom": 87}, {"atoms": "Si2–F3", "group": "F", "length_ang": 1.639, "bond_order": 0.58, "charge": -0.59, "hydrogen_bonds_accepted": 0, "angle_from_the_leaving_atom": 87}, {"atoms": "Si2–F4", "group": "F", "length_ang": 1.633, "bond_order": 0.59, "charge": -0.6, "hydrogen_bonds_accepted": 0, "angle_from_the_leaving_atom": 88}, {"atoms": "Si2–F8", "group": "F", "length_ang": 1.676, "bond_order": 0.55, "charge": -0.63, "hydrogen_bonds_accepted": 0, "angle_from_the_leaving_atom": 177}]}, {"point": "saddle 3", "what": "Between the two ends of its descents, Si2–O12 forms.", "unstable_mode_per_cm": "89i", "that_mode_mostly_changes": ["Si2–O12"], "free_energy_at_25_C_kJ_per_mol": {"ωB97M-V": 15.0, "PBE0-D3(BJ)": 24.2, "r²SCAN-D4": 11.8, "LC-ωPBE-D3(BJ)": 20.5, "ωB97M-V in C-PCM": 18.8}, "energy_without_thermal_terms_by_ωB97M-V_kJ_per_mol": -68.6, "centre": "Si2", "centre's_charge": 1.97, "centre's_neighbours": [{"atoms": "Si2–N5", "group": "NH₂(Si), which leaves", "length_ang": 1.952, "bond_order": 0.44, "charge": -0.94, "hydrogen_bonds_accepted": 0}, {"atoms": "Si2–O1", "group": "OH", "length_ang": 1.659, "bond_order": 0.71, "charge": -0.93, "hydrogen_bonds_accepted": 0, "angle_from_the_leaving_atom": 86}, {"atoms": "Si2–F3", "group": "F", "length_ang": 1.658, "bond_order": 0.56, "charge": -0.62, "hydrogen_bonds_accepted": 0, "angle_from_the_leaving_atom": 86}, {"atoms": "Si2–F4", "group": "F", "length_ang": 1.645, "bond_order": 0.56, "charge": -0.62, "hydrogen_bonds_accepted": 0, "angle_from_the_leaving_atom": 91}, {"atoms": "Si2–F8", "group": "F", "length_ang": 1.67, "bond_order": 0.56, "charge": -0.62, "hydrogen_bonds_accepted": 0, "angle_from_the_leaving_atom": 172}, {"atoms": "Si2–O12", "group": "OH₂", "length_ang": 2.572, "bond_order": 0.12, "charge": -0.74, "hydrogen_bonds_accepted": 1, "angle_from_the_leaving_atom": 89}]}, {"point": "intermediate 3", "what": "an adduct", "molecules": "Si₂H₈NO₂F₃ + F⁻ + NH₄⁺ + 2 H₂O", "free_energy_at_25_C_kJ_per_mol": {"ωB97M-V": -17.1, "PBE0-D3(BJ)": -9.0, "r²SCAN-D4": -22.8, "LC-ωPBE-D3(BJ)": -17.0, "ωB97M-V in C-PCM": -14.2}, "energy_without_thermal_terms_by_ωB97M-V_kJ_per_mol": -99.8, "centre": "Si2", "centre's_charge": 1.93, "centre's_neighbours": [{"atoms": "Si2–N5", "group": "NH₂(Si), which leaves", "length_ang": 1.952, "bond_order": 0.44, "charge": -0.93, "hydrogen_bonds_accepted": 0}, {"atoms": "Si2–O1", "group": "OH", "length_ang": 1.719, "bond_order": 0.58, "charge": -0.89, "hydrogen_bonds_accepted": 1, "angle_from_the_leaving_atom": 92}, {"atoms": "Si2–F3", "group": "F", "length_ang": 1.698, "bond_order": 0.51, "charge": -0.65, "hydrogen_bonds_accepted": 0, "angle_from_the_leaving_atom": 89}, {"atoms": "Si2–F4", "group": "F", "length_ang": 1.693, "bond_order": 0.5, "charge": -0.65, "hydrogen_bonds_accepted": 0, "angle_from_the_leaving_atom": 89}, {"atoms": "Si2–F8", "group": "F", "length_ang": 1.697, "bond_order": 0.52, "charge": -0.64, "hydrogen_bonds_accepted": 0, "angle_from_the_leaving_atom": 89}, {"atoms": "Si2–O12", "group": "OH₂", "length_ang": 1.855, "bond_order": 0.44, "charge": -0.71, "hydrogen_bonds_accepted": 0, "angle_from_the_leaving_atom": 176}]}, {"point": "saddle 4", "what": "Between the two ends of its descents, Si2–N5 breaks and H25 moves from O1 to F7.", "unstable_mode_per_cm": "82i", "that_mode_mostly_changes": ["Si2–N5"], "free_energy_at_25_C_kJ_per_mol": {"ωB97M-V": -1.0, "PBE0-D3(BJ)": 8.5, "r²SCAN-D4": -3.5, "LC-ωPBE-D3(BJ)": 5.5, "ωB97M-V in C-PCM": 2.2}, "energy_without_thermal_terms_by_ωB97M-V_kJ_per_mol": -70.5, "centre": "Si2", "centre's_charge": 1.99, "centre's_neighbours": [{"atoms": "Si2–N5", "group": "NH₂(Si), which leaves", "length_ang": 2.908, "bond_order": 0.07, "charge": -1.0, "hydrogen_bonds_accepted": 0}, {"atoms": "Si2–O1", "group": "OH", "length_ang": 1.718, "bond_order": 0.61, "charge": -0.82, "hydrogen_bonds_accepted": 1, "angle_from_the_leaving_atom": 75}, {"atoms": "Si2–F3", "group": "F", "length_ang": 1.693, "bond_order": 0.52, "charge": -0.64, "hydrogen_bonds_accepted": 0, "angle_from_the_leaving_atom": 85}, {"atoms": "Si2–F4", "group": "F", "length_ang": 1.69, "bond_order": 0.5, "charge": -0.62, "hydrogen_bonds_accepted": 1, "angle_from_the_leaving_atom": 85}, {"atoms": "Si2–F8", "group": "F", "length_ang": 1.641, "bond_order": 0.58, "charge": -0.61, "hydrogen_bonds_accepted": 0, "angle_from_the_leaving_atom": 179}, {"atoms": "Si2–O12", "group": "OH", "length_ang": 1.689, "bond_order": 0.67, "charge": -0.88, "hydrogen_bonds_accepted": 1, "angle_from_the_leaving_atom": 76}], "other_changing_bonds": [{"atoms": "O1–H25", "length_ang": 1.404, "bond_order": 0.26}, {"atoms": "F7–H25", "length_ang": 1.016, "bond_order": 0.55}]}, {"point": "the products' complex", "molecules": "SiH₂O₂F₃⁻ + SiH₆N⁺ + F⁻ + NH₄⁺ + 2 H₂O", "free_energy_at_25_C_kJ_per_mol": {"ωB97M-V": -45.3, "PBE0-D3(BJ)": -40.0, "r²SCAN-D4": -52.1, "LC-ωPBE-D3(BJ)": -44.2, "ωB97M-V in C-PCM": -37.1}, "energy_without_thermal_terms_by_ωB97M-V_kJ_per_mol": -122.5, "centre": "Si2", "centre's_charge": 1.99, "centre's_neighbours": [{"atoms": "Si2–N5", "group": "NH₃(Si), which leaves", "length_ang": 3.712, "bond_order": 0, "charge": -0.8, "hydrogen_bonds_accepted": 0}, {"atoms": "Si2–O1", "group": "OH", "length_ang": 1.664, "bond_order": 0.71, "charge": -0.92, "hydrogen_bonds_accepted": 1}, {"atoms": "Si2–F3", "group": "F", "length_ang": 1.711, "bond_order": 0.49, "charge": -0.64, "hydrogen_bonds_accepted": 0}, {"atoms": "Si2–F4", "group": "F", "length_ang": 1.643, "bond_order": 0.59, "charge": -0.61, "hydrogen_bonds_accepted": 0}, {"atoms": "Si2–F8", "group": "F", "length_ang": 1.703, "bond_order": 0.51, "charge": -0.66, "hydrogen_bonds_accepted": 0}, {"atoms": "Si2–O12", "group": "OH", "length_ang": 1.681, "bond_order": 0.67, "charge": -0.89, "hydrogen_bonds_accepted": 1}]}], "barrier": {"at_25_C_kJ_per_mol": {"ωB97M-V": 26.8, "PBE0-D3(BJ)": 33.7, "r²SCAN-D4": 26.6, "LC-ωPBE-D3(BJ)": 33.9, "ωB97M-V in C-PCM": 30.6}, "range_over_the_methods_kJ_per_mol": 7.3, "that_range_as_percent_of_ωB97M-V's_barrier": 27, "by_ωB97M-V_it_runs": "from the separate reactants to saddle 1", "its_parts_by_ωB97M-V_kJ_per_mol": {"energy_in_a_vacuum": -16.4, "the_continuum": -24.9, "zero_point_energy": 12.2, "thermal_enthalpy": -1.2, "minus_T_times_entropy": 57.1}, "the_same_rise_by_the_structures'_B3LYP-D4_kJ_per_mol": 32.4}, "rates": [{"celsius": 25, "barrier_by_ωB97M-V_kJ_per_mol": 26.8, "log10_of_the_rate_per_second_with_1_mol_per_L_of_etchant_with_its_parts_together": {"ωB97M-V": 8.1, "PBE0-D3(BJ)": 6.9, "r²SCAN-D4": 8.1, "LC-ωPBE-D3(BJ)": 6.8, "ωB97M-V in C-PCM": 7.4}}, {"celsius": 80, "barrier_by_ωB97M-V_kJ_per_mol": 37.5, "log10_of_the_rate_per_second_with_1_mol_per_L_of_etchant_with_its_parts_together": {"ωB97M-V": 7.3, "PBE0-D3(BJ)": 6.3, "r²SCAN-D4": 7.4, "LC-ωPBE-D3(BJ)": 6.3, "ωB97M-V in C-PCM": 6.8}}], "another_path": {"mechanism": "associative: the centre takes a new group, and the bond breaks afterwards", "points": ["the reactants' complex", "saddle 1", "intermediate 1", "saddle 2", "intermediate 2", {"point": "saddle 5", "what": "Between the two ends of its descents, Si2–F8 forms.", "unstable_mode_per_cm": "112i", "that_mode_mostly_changes": ["Si2–F8"], "free_energy_at_25_C_kJ_per_mol": {"ωB97M-V": 15.3, "PBE0-D3(BJ)": 22.2, "r²SCAN-D4": 8.5, "LC-ωPBE-D3(BJ)": 19.2, "ωB97M-V in C-PCM": 19.1}, "energy_without_thermal_terms_by_ωB97M-V_kJ_per_mol": -62.6, "centre": "Si2", "centre's_charge": 1.98, "centre's_neighbours": [{"atoms": "Si2–N5", "group": "NH₂(Si), which leaves", "length_ang": 1.897, "bond_order": 0.5, "charge": -0.95, "hydrogen_bonds_accepted": 0}, {"atoms": "Si2–O1", "group": "OH", "length_ang": 1.664, "bond_order": 0.73, "charge": -0.89, "hydrogen_bonds_accepted": 1, "angle_from_the_leaving_atom": 151}, {"atoms": "Si2–F3", "group": "F", "length_ang": 1.633, "bond_order": 0.58, "charge": -0.61, "hydrogen_bonds_accepted": 0, "angle_from_the_leaving_atom": 101}, {"atoms": "Si2–F4", "group": "F", "length_ang": 1.675, "bond_order": 0.53, "charge": -0.63, "hydrogen_bonds_accepted": 0, "angle_from_the_leaving_atom": 86}, {"atoms": "Si2–F7", "group": "F", "length_ang": 1.684, "bond_order": 0.52, "charge": -0.62, "hydrogen_bonds_accepted": 0, "angle_from_the_leaving_atom": 85}, {"atoms": "Si2–F8", "group": "F", "length_ang": 2.698, "bond_order": 0.08, "charge": -0.68, "hydrogen_bonds_accepted": 3, "angle_from_the_leaving_atom": 66}]}, {"point": "intermediate 4", "what": "an adduct", "molecules": "Si₂H₆NOF₄⁻ + NH₄⁺ + 3 H₂O", "free_energy_at_25_C_kJ_per_mol": {"ωB97M-V": -48.0, "PBE0-D3(BJ)": -36.5, "r²SCAN-D4": -48.3, "LC-ωPBE-D3(BJ)": -43.4, "ωB97M-V in C-PCM": -40.8}, "energy_without_thermal_terms_by_ωB97M-V_kJ_per_mol": -131.0, "centre": "Si2", "centre's_charge": 1.96, "centre's_neighbours": [{"atoms": "Si2–N5", "group": "NH₂(Si), which leaves", "length_ang": 1.994, "bond_order": 0.4, "charge": -0.93, "hydrogen_bonds_accepted": 0}, {"atoms": "Si2–O1", "group": "OH", "length_ang": 1.76, "bond_order": 0.54, "charge": -0.86, "hydrogen_bonds_accepted": 2, "angle_from_the_leaving_atom": 89}, {"atoms": "Si2–F3", "group": "F", "length_ang": 1.706, "bond_order": 0.49, "charge": -0.64, "hydrogen_bonds_accepted": 0, "angle_from_the_leaving_atom": 88}, {"atoms": "Si2–F4", "group": "F", "length_ang": 1.686, "bond_order": 0.53, "charge": -0.64, "hydrogen_bonds_accepted": 0, "angle_from_the_leaving_atom": 177}, {"atoms": "Si2–F7", "group": "F", "length_ang": 1.698, "bond_order": 0.52, "charge": -0.65, "hydrogen_bonds_accepted": 0, "angle_from_the_leaving_atom": 86}, {"atoms": "Si2–F8", "group": "F", "length_ang": 1.709, "bond_order": 0.48, "charge": -0.62, "hydrogen_bonds_accepted": 1, "angle_from_the_leaving_atom": 87}]}, {"point": "saddle 6", "what": "Between the two ends of its descents, Si2–N5 breaks.", "unstable_mode_per_cm": "57i", "that_mode_mostly_changes": ["Si2–N5"], "free_energy_at_25_C_kJ_per_mol": {"ωB97M-V": -29.8, "PBE0-D3(BJ)": -17.8, "r²SCAN-D4": -31.3, "LC-ωPBE-D3(BJ)": -19.7, "ωB97M-V in C-PCM": -23.4}, "energy_without_thermal_terms_by_ωB97M-V_kJ_per_mol": -97.9, "centre": "Si2", "centre's_charge": 2.04, "centre's_neighbours": [{"atoms": "Si2–N5", "group": "NH₂(Si), which leaves", "length_ang": 3.206, "bond_order": 0.04, "charge": -1.02, "hydrogen_bonds_accepted": 0}, {"atoms": "Si2–O1", "group": "OH", "length_ang": 1.676, "bond_order": 0.68, "charge": -0.88, "hydrogen_bonds_accepted": 1, "angle_from_the_leaving_atom": 75}, {"atoms": "Si2–F3", "group": "F", "length_ang": 1.657, "bond_order": 0.57, "charge": -0.59, "hydrogen_bonds_accepted": 1, "angle_from_the_leaving_atom": 68}, {"atoms": "Si2–F4", "group": "F", "length_ang": 1.682, "bond_order": 0.54, "charge": -0.64, "hydrogen_bonds_accepted": 0, "angle_from_the_leaving_atom": 85}, {"atoms": "Si2–F7", "group": "F", "length_ang": 1.696, "bond_order": 0.51, "charge": -0.61, "hydrogen_bonds_accepted": 1, "angle_from_the_leaving_atom": 87}, {"atoms": "Si2–F8", "group": "F", "length_ang": 1.631, "bond_order": 0.59, "charge": -0.61, "hydrogen_bonds_accepted": 0, "angle_from_the_leaving_atom": 173}]}, "the products' complex"], "barrier_at_25_C_kJ_per_mol": {"ωB97M-V": 26.8, "PBE0-D3(BJ)": 33.7, "r²SCAN-D4": 26.6, "LC-ωPBE-D3(BJ)": 33.9, "ωB97M-V in C-PCM": 30.6}}, "net_reaction": {"about": "That bond's reaction with the neutral reagent, between separate molecules in the continuum with no explicit water, each at 1 mol/L but for water, which is pure. Against eight measured equilibria, ωB97M-V's net reactions are 28 kJ/mol (109%) too favourable for the four in which HF replaces a borate's OH, and 6 (47%) off on average for the rest. Against the NBS tables (Wagman et al., J. Phys. Chem. Ref. Data 11, Suppl. 2, 1982), ωB97M-V in SMD hydrates a lone HF 14 kJ/mol (43%) too weakly, and a water 4 kJ/mol (16%) too strongly, which by itself makes the side with HF too high.", "smiles": "F + O[Si](F)(F)N[SiH3] >> N[SiH3] + O[Si](F)(F)F", "free_energy_at_25_C_kJ_per_mol": {"ωB97M-V": -52.2, "PBE0-D3(BJ)": -49.2, "r²SCAN-D4": -58.7, "LC-ωPBE-D3(BJ)": -46.4, "CCSD(T)": -54.6, "ωB97M-V in C-PCM": -54.2}, "energy_without_thermal_terms_by_ωB97M-V_kJ_per_mol": -46.9}, "other_saddles_or_held_points": {"about": "These are the structures' own B3LYP-D4 energies, with no thermal terms, above the reactants' complex. None is on the paths above.", "list": [{"between": ["intermediate 2", "an adduct"], "is_a_saddle": true, "energy_kJ_per_mol": 11.9, "changing_bonds_ang": ["O–H 1.33", "O–H 1.11"]}, {"between": ["the products' complex", "an adduct"], "is_a_saddle": true, "energy_kJ_per_mol": 14.8, "changing_bonds_ang": ["Si–N 2.33", "F–H 1.10", "O–H 1.26"]}]}, "starts_in_the_search": 9962, "series": ["Si–NHSiH₃, with OH or F on the centre, in which what changes is the number of F groups on the centre", "Si(OH)F₂–NHSiH₃ with each etchant"], "structures_ang": {"the separate cluster": ["O -0.870 -0.679 1.599", "Si -1.295 -0.298 0.088", "F -2.300 0.957 0.136", "F -2.203 -1.433 -0.591", "N 0.084 -0.042 -0.831", "Si 1.683 0.453 -0.330", "H -1.481 -0.571 2.345", "H -0.021 -0.196 -1.838", "H 2.556 -0.709 -0.029", "H 2.287 1.232 -1.436", "H 1.558 1.286 0.887"], "the reactants' complex": ["O -0.968 0.379 -1.534", "Si 0.432 -0.140 -2.135", "F 0.174 -1.691 -2.484", "F 0.726 0.492 -3.584", "N 1.774 0.117 -1.160", "Si 3.456 0.316 -1.560", "F 1.305 -0.037 1.717", "F -0.301 1.503 2.255", "N -2.229 -1.411 0.375", "O -2.650 0.243 2.628", "O -1.124 2.506 -0.063", "O 0.299 -2.483 1.060", "H -1.012 1.238 -0.996", "H 1.578 0.102 -0.148", "H 4.282 -0.613 -0.751", "H 3.624 0.017 -3.001", "H 3.920 1.700 -1.291", "H 0.536 0.701 1.984", "H -2.008 -0.793 -0.425", "H -1.358 -1.936 0.618", "H -2.983 -2.058 0.129", "H -2.505 -0.821 1.195", "H -1.812 0.757 2.549", "H -3.357 0.901 2.547", "H -0.790 2.212 0.820", "H -0.527 3.216 -0.344", "H 0.717 -1.630 1.311", "H 0.799 -2.787 0.288"], "saddle 1": ["O 0.841 1.219 -1.104", "Si 2.184 0.702 -0.340", "F 2.957 -0.445 -1.174", "F 3.189 1.955 -0.680", "N 2.336 0.687 1.350", "Si 1.809 -0.413 2.586", "F 0.897 -1.108 0.178", "F 0.593 -2.695 -1.523", "N -1.685 -0.282 0.717", "O -0.638 -0.394 -2.615", "O -1.059 2.494 0.484", "O -3.270 -0.590 -1.674", "H 0.258 0.584 -1.613", "H 2.933 1.438 1.699", "H 2.401 0.129 3.841", "H 0.341 -0.448 2.783", "H 2.313 -1.797 2.424", "H 0.759 -2.036 -0.770", "H -2.064 -0.663 1.588", "H -2.329 -0.483 -0.071", "H -1.568 0.751 0.797", "H -0.748 -0.693 0.526", "H -0.285 -1.287 -2.438", "H -1.581 -0.443 -2.345", "H -0.326 2.186 -0.097", "H -0.620 2.909 1.242", "H -3.893 0.129 -1.869", "H -3.745 -1.405 -1.902"], "intermediate 1": ["O -0.186 -0.238 1.855", "Si 1.194 0.652 1.540", "F 1.835 -0.625 0.537", "F 0.595 1.896 2.531", "N 1.380 1.750 0.193", "Si 2.592 1.606 -1.050", "F 2.454 0.418 2.571", "F -3.618 -1.523 0.623", "N 0.078 -1.488 -1.533", "O -2.549 0.598 0.864", "O -1.041 1.164 -1.332", "O -1.125 -2.645 0.718", "H -1.055 -3.565 1.013", "H 1.167 2.718 0.436", "H 2.217 0.602 -2.074", "H 2.691 2.931 -1.713", "H 3.934 1.245 -0.524", "H -3.175 -0.573 0.712", "H 1.000 -1.297 -1.116", "H -0.452 -2.066 -0.845", "H -0.409 -0.578 -1.664", "H 0.179 -1.976 -2.427", "H -1.724 0.371 1.371", "H -2.183 0.876 -0.014", "H -0.240 1.487 -0.849", "H -1.212 1.815 -2.031", "H -2.081 -2.421 0.735", "H -0.265 -1.136 1.472"], "saddle 2": ["O 0.955 0.751 1.254", "Si -0.414 1.676 1.136", "F -0.657 2.910 2.188", "F -1.293 0.640 2.181", "N -1.650 1.356 -0.127", "Si -3.327 0.965 0.324", "F 0.050 -2.485 -0.295", "F 0.388 2.739 0.082", "N 2.581 0.458 -0.968", "O 0.844 -1.806 2.098", "O 2.451 -2.321 -1.348", "O -0.864 -0.599 -1.518", "H -0.471 -1.410 -0.967", "H 0.500 -2.132 1.223", "H -3.420 -0.465 0.680", "H -4.144 1.224 -0.886", "H -3.812 1.818 1.430", "H 1.539 -2.465 -0.981", "H -1.622 2.084 -0.849", "H 2.591 -0.569 -1.184", "H 2.182 0.972 -1.761", "H 3.538 0.789 -0.806", "H 1.994 0.623 -0.112", "H 0.150 -2.017 2.740", "H 2.406 -2.620 -2.269", "H 0.868 -0.140 1.686", "H -0.163 -0.286 -2.113", "H -1.202 0.309 -0.838"], "intermediate 2": ["O -0.738 -0.962 0.539", "Si 0.476 -1.972 0.116", "F 1.469 -1.700 -1.159", "F 0.947 -3.210 1.070", "N 1.667 -0.824 1.158", "Si 1.122 -0.363 2.817", "F -1.927 1.066 -2.150", "F -0.477 -2.989 -0.814", "N -1.146 2.056 0.162", "O 1.617 1.613 -0.412", "O -3.020 -0.875 -0.855", "O 0.580 0.673 -2.739", "H -1.609 -1.060 0.068", "H 2.598 -1.257 1.194", "H 0.360 -1.485 3.397", "H 0.303 0.857 2.695", "H 2.337 -0.095 3.618", "H -2.652 -0.153 -1.443", "H -1.526 1.715 -0.771", "H -0.108 2.068 0.099", "H -1.500 2.991 0.383", "H 1.794 0.051 0.607", "H -1.420 1.398 0.897", "H 2.325 2.261 -0.540", "H -0.396 0.776 -2.555", "H -3.180 -1.631 -1.439", "H 0.766 -0.271 -2.620", "H 1.339 1.321 -1.321"], "saddle 3": ["O -0.826 -1.075 0.461", "Si 0.433 -2.008 -0.082", "F 1.825 -2.249 -0.951", "F 0.508 -3.308 0.922", "N 1.547 -0.950 1.122", "Si 0.813 -0.450 2.697", "F -1.697 1.149 -2.065", "F -0.455 -2.756 -1.283", "N -0.921 2.497 0.051", "O 1.823 1.675 -0.230", "O -3.135 -0.691 -0.964", "O 0.552 -0.089 -1.791", "H -1.667 -1.083 -0.054", "H 2.424 -1.461 1.280", "H 0.012 -1.559 3.243", "H 0.028 0.777 2.486", "H 1.951 -0.165 3.603", "H -2.650 0.024 -1.467", "H -1.305 1.990 -0.804", "H 0.111 2.372 0.067", "H -1.151 3.494 0.010", "H 1.837 -0.084 0.632", "H -1.322 2.096 0.905", "H 1.503 1.119 -0.985", "H -0.329 0.349 -1.975", "H -3.362 -1.362 -1.624", "H 0.872 -0.431 -2.639", "H 2.580 2.179 -0.564"], "intermediate 3": ["O 0.340 0.134 0.453", "Si 0.931 -1.040 -0.656", "F 2.028 0.068 -1.329", "F -0.107 -2.179 0.044", "N 2.326 -1.621 0.580", "Si 2.323 -0.841 2.210", "F -1.157 1.688 -2.117", "F 1.462 -2.215 -1.758", "N -2.256 -0.148 1.168", "O 0.371 2.822 -0.297", "O -3.400 1.568 -0.759", "O -0.364 -0.581 -1.902", "H -2.444 0.160 2.127", "H 2.256 -2.641 0.681", "H 1.045 -1.134 2.881", "H 2.609 0.595 2.054", "H 3.430 -1.481 2.962", "H -2.588 1.637 -1.329", "H -1.222 -0.057 0.946", "H 0.522 1.072 0.233", "H -2.792 0.447 0.493", "H 3.235 -1.469 0.126", "H -2.544 -1.126 1.071", "H -0.193 2.505 -1.048", "H -0.208 -0.941 -2.789", "H -4.082 1.186 -1.332", "H -0.697 0.423 -2.001", "H 1.174 3.171 -0.711"], "saddle 4": ["O -1.973 1.591 -0.531", "Si -0.599 1.419 -1.549", "F -1.575 0.608 -2.670", "F 0.328 1.998 -0.261", "N -0.722 -1.060 -0.033", "Si -1.329 -2.327 -1.039", "F -2.122 1.364 1.874", "F -0.563 2.831 -2.385", "N 0.695 1.226 2.398", "O 2.758 -0.458 -0.511", "O 2.179 -1.122 2.065", "O 0.755 0.550 -2.061", "H -2.780 1.218 -0.916", "H -1.261 -0.824 0.801", "H -1.272 -3.693 -0.440", "H -2.751 -2.036 -1.345", "H -0.527 -2.361 -2.286", "H 1.644 -1.930 2.068", "H 1.203 0.307 2.376", "H 2.018 -0.093 -1.059", "H 1.092 1.835 3.120", "H 0.268 -1.084 0.206", "H -0.312 1.088 2.570", "H 0.777 1.669 1.468", "H -2.045 1.469 0.866", "H 2.396 -0.960 1.111", "H 0.569 -0.066 -2.783", "H 3.149 -1.160 -1.053"], "the products' complex": ["O -0.443 -0.905 -2.246", "Si 0.069 -2.255 -1.422", "F 1.444 -1.446 -0.801", "F 1.072 -3.323 -2.166", "N 0.305 -0.307 1.729", "Si 2.119 -0.104 1.761", "F -0.800 1.755 0.448", "F -1.268 -3.133 -2.007", "N -2.614 0.393 -0.942", "O 0.667 3.408 1.921", "O 0.674 1.547 -1.747", "O -0.401 -2.528 0.169", "H 0.095 -0.085 -2.113", "H -0.171 0.512 1.251", "H 2.394 0.626 3.015", "H 2.501 0.693 0.586", "H 2.713 -1.451 1.792", "H -0.095 -0.375 2.673", "H -3.236 0.983 -1.504", "H -3.180 -0.237 -0.364", "H -1.989 -0.164 -1.563", "H 0.011 -1.169 1.210", "H -1.993 0.990 -0.331", "H 0.104 2.830 1.351", "H 1.606 1.526 -1.484", "H 0.175 1.688 -0.904", "H -1.246 -2.990 0.268", "H 1.488 3.522 1.420"], "saddle 5": ["O -1.211 1.163 0.113", "Si 0.092 0.936 1.122", "F 0.099 2.127 2.240", "F -0.801 -0.155 2.027", "N 1.613 -0.065 1.657", "Si 3.248 0.714 1.619", "F 1.147 1.689 0.048", "F 0.599 -1.199 -0.446", "N -3.123 -0.818 0.148", "O 0.504 -0.325 -2.866", "O -1.272 -2.902 -0.013", "O -0.888 1.971 -2.464", "H -1.045 1.557 -0.780", "H 1.429 -0.514 2.562", "H 3.749 0.653 0.235", "H 3.130 2.093 2.125", "H 4.100 -0.095 2.519", "H 1.558 -0.827 0.944", "H -3.643 -0.822 1.031", "H -2.464 0.002 0.126", "H -3.787 -0.762 -0.631", "H -2.546 -1.692 0.069", "H 1.416 -0.208 -3.170", "H 0.578 -0.670 -1.928", "H -1.325 -3.493 -0.778", "H -0.511 -2.278 -0.208", "H -0.333 1.181 -2.699", "H -0.310 2.737 -2.600"], "intermediate 4": ["O -0.330 -0.206 1.200", "Si 0.954 0.992 1.318", "F 0.138 1.764 2.602", "F 1.877 0.051 2.369", "N -0.063 2.150 0.052", "Si -1.442 3.103 0.712", "F 2.127 2.220 1.322", "F 1.688 0.294 -0.059", "N 0.536 -0.968 -2.268", "O 1.143 -3.575 -1.401", "O -1.940 -0.649 -0.941", "O 0.428 -2.813 1.113", "H -0.916 -0.172 1.970", "H 0.617 2.785 -0.382", "H -2.125 3.729 -0.445", "H -0.904 4.151 1.598", "H -2.369 2.182 1.394", "H 0.529 -4.272 -1.678", "H 1.109 -0.399 -1.623", "H 0.775 -1.975 -2.114", "H 0.704 -0.696 -3.240", "H -0.462 -0.818 -2.004", "H -1.413 -0.454 -0.123", "H 0.883 -3.354 -0.469", "H -0.393 1.558 -0.718", "H -2.491 0.135 -1.084", "H 0.185 -1.850 1.147", "H 1.151 -2.912 1.751"], "saddle 6": ["O -0.481 -0.684 2.184", "Si -0.123 -2.020 1.238", "F -0.115 -2.564 -0.328", "F -1.705 -2.578 1.369", "N -1.344 0.123 -0.809", "Si -2.556 1.106 -0.083", "F 1.384 -1.307 0.931", "F 0.513 -3.228 2.131", "N 0.920 1.692 1.777", "O 2.440 -0.312 -1.440", "O 1.255 2.083 -0.981", "O 0.617 -1.807 -2.940", "H -1.391 -0.653 2.513", "H -1.624 -0.633 -1.431", "H -3.487 0.235 0.678", "H -3.387 1.915 -1.024", "H -1.888 2.056 0.840", "H -0.501 0.574 -1.160", "H 0.428 2.483 2.203", "H 1.042 1.868 0.749", "H -0.069 -1.255 -3.346", "H 0.374 0.812 1.937", "H 1.866 -0.783 -2.087", "H 1.749 1.258 -1.232", "H 2.173 -0.698 -0.583", "H 1.837 2.818 -1.227", "H 1.843 1.603 2.217", "H 0.228 -2.106 -2.096"]}, "run_times": ["search by a learned potential (OrbMol-v2) plus a model of solvation (28 atoms): 996 s on 32 vCPUs (AMD EPYC).", "convergence of saddles, with the descents to their ends, by B3LYP-D4 in C-PCM water, in PySCF, 8 runs (28 atoms): 426 to 1,418 s each on 8 vCPUs (AMD EPYC, Intel Xeon).", "relaxation of the lowest candidates by B3LYP-D4 in C-PCM water, in PySCF, 6 runs (28 atoms): 407 to 548 s each on 8 vCPUs (AMD EPYC).", "vibrations by B3LYP-D4 in C-PCM water, in PySCF, 12 runs (28 atoms): 442 to 699 s each on 32 vCPUs (AMD EPYC, Intel Xeon).", "def2-TZVPD single points in PySCF, in four functionals in SMD water, and in ωB97M-V also in C-PCM and a vacuum, 19 runs (2 to 28 atoms): 11 to 1,487 s each on 4 vCPUs (AMD EPYC, Intel Xeon).", "search by a learned potential (OrbMol-v2) plus a model of solvation, 2 runs (11 to 17 atoms): 67 to 483 s each on 16 vCPUs (AMD EPYC, Intel Xeon).", "relaxation of the lowest candidates by B3LYP-D4 in C-PCM water, in PySCF, 5 runs (2 to 17 atoms): 12 to 151 s each on 4 vCPUs (AMD EPYC).", "vibrations by B3LYP-D4 in C-PCM water, in PySCF, 4 runs (2 to 11 atoms): 7 to 187 s each on 4 vCPUs (AMD EPYC).", "vibrations by B3LYP-D4 in C-PCM water, in PySCF (17 atoms): 161 s on 16 vCPUs (AMD EPYC).", "search by a learned potential (OrbMol-v2) plus a model of solvation, 3 runs (2 to 7 atoms): 11 to 93 s each on 4 vCPUs (AMD EPYC)."]}